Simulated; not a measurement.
{"formula": "Ca2TeS", "space_group": "P6_3/mmc", "property": "band gap", "method": {"name": "HSE06, without phonons or spin–orbit coupling, but for the values that name the coupling", "program": "dft", "known_error": "In our tests on 150 semiconductors to which it gave 1 to 4 eV, HSE06 missed the measured gap by 0.3 eV on average, and was up to about 1 eV too narrow in ionic ones."}, "notes": ["The change that spin–orbit coupling makes to the gap is from HSE06 made self-consistent with it.", "In our tests on 16 gaps under 4 eV, HSE06 with the coupling was 0.2 eV narrower than measured on average, and it can be 1 eV narrower in an ionic crystal."], "values": {"band_gap_eV": 2.12, "gap_type": "indirect", "valence_top_at": "Γ", "conduction_bottom_at": "M", "least_direct_gap_eV": 3.1, "least_direct_gap_at": "M", "band_gap_with_spin_orbit_eV": 1.85, "least_direct_gap_with_spin_orbit_eV": 2.92}, "structure": {"cell": {"a": 4.222, "c": 14.106}, "sites": [["Ca", "4f", "1/3", "2/3", 0.6113], ["Te", "2c", "1/3", "2/3", 0.25], ["S", "2a", 0, 0, 0]], "relaxed_in": "r²SCAN+rVV10", "starting_structure": "a calculated one from the Alexandria database"}, "ground_state": {"method": "r²SCAN+rVV10", "program": "dft", "energy_above_hull_meV_per_atom": 62, "band_gap_eV": 1.66, "band_gap_with_spin_orbit_eV": 1.41, "magnetic_order": "none"}, "run_times": {"this_property": ["HSE06 single point, 2 runs (8 atoms): 7 s (32 k-points) and 9 s (72 k-points) on 16 vCPUs.", "HSE06+SOC single point (8 atoms, 32 k-points): 30 s on 16 vCPUs (AMD EPYC).", "Together these used 12 vCPU-minutes."]}}